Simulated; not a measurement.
{"formula": "TlAgCeCl6", "space_group": "P-31c", "property": "orbital make-up of the electronic states", "method": {"name": "r²SCAN+rVV10, with Löwdin's projections of the states", "program": "our DFT code", "known_error": "In our tests on 61 crystals, our DFT code and VASP agreed within 0.05 eV on a centre and 1 point on a share nine times in ten, but another choice of orbitals often changes a share by 10 to 60% of itself, and typically moves a centre by 0.1 eV, or by 0.3 for an early metal's d and 0.7 for a metal's p."}, "notes": ["Our DFT code projects the states on free atoms' orbitals, made orthogonal by Löwdin's method, and our own script averages over energy, so counts and shares are approximate.", "A shell's centre is the mean energy of the middle 80% of its filled states, over all its element's atoms, and its marks are the means around their 10% and 90% points. Its count includes its share of the bonds, so a formally empty shell has one too.", "Energies are from the valence-band top, and states are counted down to −12 eV, or −17 for Tl 6s, Tl 6p, Ce 5d and Cl 3p. A shell may have gaps between its marks, so its centre is a mean and needn't be a level. Weight in a distant band can pull a mark far out, and the centre too.", "The shares of the highest filled and the lowest empty state are means over any states that are degenerate with them. Those within 0.3 eV can differ, since a flatter band nearby can outweigh that state.", "The rest of the states lies in shells that aren't named, such as most elements' outer s, or in no orbital, as between the atoms. Most metals' empty p shells aren't projected on, so their neighbours' counts and shares take in part of that weight.", "The d shell of Ce is wide enough to take in part of the neighbours' states, so its weight in the filled states can be too high.", "These states are calculated without spin–orbit coupling, which would split Ce 4f and Tl 6p.", "The remaining notes are on the crystal's structure and ground state.", "r²SCAN+rVV10 puts Cu's and Ag's filled d levels too high, so such a compound's gap is typically 1 to 2 eV too narrow, and can close.", "With spin–orbit coupling a gap in r²SCAN+rVV10 is usually too narrow, so it needn't be nearer the real one than the gap without."], "structure": {"cell": {"a": 6.851, "c": 13.601}, "sites": [["Tl", "2b", 0, 0, 0], ["Ag", "2c", "1/3", "2/3", 0.25], ["Ce", "2d", "2/3", "1/3", 0.25], ["Cl", "12i", 0.0086, 0.3688, 0.6358]], "relaxed_in": "r²SCAN+rVV10", "starting_structure": "a calculated one from the Alexandria database"}, "values": {"filled_shells": {"Tl 6s": {"electrons_per_atom": 1.9, "centre_eV": -3.23, "lower_mark_eV": -4.8, "upper_mark_eV": -0.7}, "Tl 6p": {"electrons_per_atom": 0.7, "centre_eV": null, "lower_mark_eV": null, "upper_mark_eV": -1.7}, "Ag 4d": {"electrons_per_atom": 9.9, "centre_eV": -1.83, "lower_mark_eV": -3.4, "upper_mark_eV": -0.3}, "Ce 5d": {"electrons_per_atom": 1.9, "centre_eV": null, "lower_mark_eV": null, "upper_mark_eV": -2.1}, "Ce 4f": {"electrons_per_atom": 1.0, "centre_eV": -1.74, "lower_mark_eV": -2.7, "upper_mark_eV": -0.3}, "Cl 3p": {"electrons_per_atom": 5.4, "centre_eV": -2.53, "lower_mark_eV": -3.7, "upper_mark_eV": -1.2}}, "shares_within_0.3_eV_of_the_valence_band_top_percent": {"Cl 3p": 46, "Ag 4d": 42, "Tl 6s": 5, "Ce 4f": 5, "Ce 5d": 1, "Tl 6p": 1, "the rest": 1}, "shares_within_0.3_eV_of_the_conduction_band_bottom_percent": {"Ce 4f": 96, "Cl 3p": 3}, "shares_of_the_highest_filled_state_percent": {"Cl 3p": 47, "Ag 4d": 34, "Tl 6s": 9, "Ce 4f": 9, "the rest": 1}, "shares_of_the_lowest_empty_state_percent": {"Ce 4f": 100}}, "ground_state": {"method": "r²SCAN+rVV10", "program": "our DFT code", "energy_above_hull_meV_per_atom": 47, "magnetic_order": "none"}, "notes_on_the_results": {"notes": ["Part of Tl 6p lies far down, among the s bands, which pull its lower mark down to −14.6 eV, and can pull its centre too, which comes out at −5.31 eV, so neither is given as a value.", "Part of Ce 5d lies far down, among the s bands, which pull its lower mark down to −14.8 eV, and can pull its centre too, which comes out at −4.84 eV, so neither is given as a value."]}, "run_times": {"this_property": ["Our DFT code, r²SCAN+rVV10 single point with density of states (18 atoms, 75 k-points, 400-point k-mesh for the density of states): 55 s on 16 vCPUs (Intel Xeon)."]}}